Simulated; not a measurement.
{"material": "amorphous SiO₂/largely crystalline HfO₂ with an oxide layer of 75% Ti and 25% Te", "family": "dipole layers between amorphous silica and largely crystalline hafnia", "design": {"dopant": "Ti", "codopant": "Te", "share": 25}, "added_cations_1e14_per_cm2": {"Te": 1.81, "Ti": 5.44}, "method": "Learned potentials made this structure. NEP89 quenched the two films, and PET-MAD relaxed them, and then, with every mass set to 25 u, melted the middle of the stack at 5000 K, held it at 3200 K for 4.5 ps, cooled it to 1400 K in 9 ps and then to 100 K, and relaxed it. r²SCAN at 500 eV (PAW, Γ point, dipole correction) then relaxed it for up to 12 steps, towards 0.12 eV/Å. Atoms tagged 0 stayed where the potentials put them, and those tagged 2 moved as one body. The undoped stacks' and crystalline oxides' values were calculated beforehand in the DFT code, with the same PAW files. A threshold shift is the vacuum step of a blank, which is the same stack with a layer of HfO₂, less this stack's.", "check_against_measurements": "This method missed its check: for six elements, differences between mean shifts were 0.32 V off, where 0.25 was allowed and predicting no change gives 0.44. That supports a large change's direction, and not its size. The other quantities are unchecked. No measured shift was compared for Te. Measured with Ti alone, in other stacks: about +0.25 V for 1 nm of its oxide (Maeng et al., Applied Physics Letters 96, 082905, 2010).", "limits": "There is no silicon channel, gate metal or fixed charge, and the layer was put at the interface by hand. The potentials have no explicit long-range electrostatics. PET-MAD's energies favour large dipoles more than r²SCAN's do, so it probably exaggerates differences between layers. The slab's free faces can set its gap. The melt's height is fixed by an assumed volume for each oxide, which the added thickness mostly repeats.", "note": "This is one small glass. Its step scatters from glass to glass by 0.6 to 1.2 V, depending on the layer, so only the mean of many is a prediction. A state's shares are as the DFT code divides it among the atoms, and another division would give other shares.", "zero_of_the_shifts": "The blank only adds HfO₂ to HfO₂, which should shift nothing, yet its vacuum step lies 0.26 ± 0.05 V from that of the stack with no layer, for an unknown cause. So the zero of these shifts is unsure by about that much, and those from the blank were mostly more negative than the measured ones.", "threshold_shift_of_all_cells_V": {"mean": -0.373, "standard_error": 0.063, "cells": 126, "mean_from_the_stack_with_no_layer": -0.104}, "r2SCAN": {"vacuum_step_hafnia_less_silica_eV": -1.759, "slab_gap_eV": 3.065, "highest_filled_state_shares": {"O": 0.91, "Si": 0.02, "Hf": 0.01, "Ti": 0.01, "Te": 0.05}, "lowest_empty_state_shares": {"O": 0.2, "Si": 0.0, "Hf": 0.03, "Ti": 0.77, "Te": 0.0}, "threshold_shift_V": -0.066, "largest_force_left_eV_per_angstrom": 0.046, "dopants": {"Te": {"effective_coordination_number": 3.27, "oxygen_bond_angstrom": 1.926, "share_of_its_oxygens_on_Si": 0.43, "share_of_its_oxygens_on_Hf": 0.43}, "Ti": {"effective_coordination_number": 4.51, "oxygen_bond_angstrom": 1.881, "share_of_its_oxygens_on_Si": 0.17, "share_of_its_oxygens_on_Hf": 0.65}}, "Si_O_Si_bridges": 42, "oxygens_on_one_Si": 12, "O_O_bonds": 0}, "structure_from_the_learned_potentials": {"cell_angstrom": [10.5, 10.5, 29.0], "elements": "O Si O O O O O O Si Si O O O Si O O O Si O O Si O O O Si Si O Si Si Si Si O O O O O O Si Si O Si O Si O O O O O Si Si O O O Si O O O Si O O Si O Si O O Si Si O O O O O Hf O O O Hf O O O O O O O O O Hf O Hf O O O O O O O Hf O O O O O Hf O Hf O O O Hf O Hf Hf Hf O O O Hf O Hf Hf O O O Hf Hf O Hf O Hf O O Hf O O O Hf O Hf Hf Hf O Hf O O O O O O Ti O Ti O Te Ti O O O O Ti Ti O O O Te O O Ti O", "tags": "110000110001111101010001101100011000100010010101110001001001010101101000212111222211222212122122111221111212222212121111211221222122111112122111111111111111111111111111", "positions_angstrom": [[9.069, 7.714, 18.432], [0.65, 1.328, 9.151], [7.84, 9.416, 5.583], [8.157, 5.403, 7.372], [1.144, 0.239, 5.83], [3.814, 4.537, 5.57], [7.154, 8.686, 10.053], [6.939, 0.866, 9.53], [5.002, 1.686, 6.105], [2.759, 5.348, 6.533], [5.724, 2.92, 5.36], [1.682, 4.5, 11.372], [4.9, 10.021, 10.26], [4.578, 10.283, 11.837], [2.925, 6.767, 13.202], [5.899, 0.348, 12.66], [7.448, 3.324, 8.881], [8.642, 5.222, 11.2], [1.737, 1.59, 7.952], [4.21, 8.862, 12.501], [8.158, 5.497, 5.745], [0.932, 2.723, 5.632], [3.029, 6.828, 5.951], [9.182, 5.132, 9.676], [1.704, 0.78, 11.847], [9.995, 9.21, 8.635], [9.73, 8.66, 10.141], [0.489, 3.426, 11.363], [6.322, 9.556, 6.149], [4.019, 7.942, 6.567], [8.679, 4.283, 8.423], [5.285, 5.604, 9.915], [8.522, 6.799, 11.554], [1.177, 5.092, 6.432], [6.14, 9.698, 7.767], [0.122, 8.522, 5.587], [4.807, 7.874, 14.842], [4.744, 5.787, 8.429], [5.435, 4.437, 5.814], [9.903, 0.354, 8.685], [3.59, 8.1, 13.786], [5.652, 0.36, 5.489], [0.051, 3.935, 6.21], [0.634, 6.295, 16.478], [9.838, 3.474, 7.604], [5.351, 2.949, 10.149], [8.956, 8.503, 7.623], [1.493, 0.52, 10.272], [4.446, 0.514, 16.579], [6.267, 2.238, 8.998], [4.578, 7.365, 8.004], [5.369, 8.294, 5.735], [9.338, 4.465, 5.256], [8.407, 8.378, 11.081], [8.583, 6.984, 5.345], [2.973, 9.179, 6.476], [0.15, 2.687, 9.935], [1.333, 9.26, 6.434], [5.412, 1.902, 7.651], [4.737, 4.456, 12.211], [9.041, 8.372, 6.001], [2.973, 4.118, 14.6], [1.845, 1.586, 6.332], [1.049, 2.206, 12.31], [5.596, 4.886, 7.376], [5.658, 4.358, 10.917], [6.285, 9.879, 9.383], [3.397, 1.702, 5.922], [0.916, 10.127, 12.648], [3.217, 5.222, 8.116], [0.969, 8.95, 7.99], [6.674, 5.241, 5.115], [6.468, 7.712, 23.458], [6.655, 2.471, 20.058], [10.424, 5.974, 23.832], [4.149, 5.848, 20.246], [4.387, 3.892, 15.932], [8.669, 9.496, 16.788], [2.366, 9.47, 23.879], [5.171, 9.461, 23.828], [2.685, 4.215, 22.055], [10.466, 4.226, 21.868], [7.361, 0.605, 18.508], [3.321, 0.783, 12.081], [2.367, 5.964, 23.873], [7.941, 0.716, 22.067], [6.467, 0.713, 23.455], [7.613, 9.466, 23.885], [5.476, 4.237, 19.718], [10.472, 0.717, 21.872], [9.494, 4.216, 18.332], [10.417, 2.477, 23.822], [2.691, 0.715, 22.064], [6.594, 9.21, 19.902], [5.222, 7.707, 21.87], [7.944, 7.72, 22.074], [2.969, 2.43, 18.515], [3.797, 6.016, 16.506], [4.415, 3.834, 18.009], [5.214, 4.212, 21.862], [2.361, 2.469, 23.874], [7.186, 4.545, 11.417], [5.71, 0.676, 19.843], [9.808, 1.204, 17.989], [2.131, 6.127, 17.711], [10.474, 7.731, 21.879], [10.101, 8.261, 14.772], [7.938, 4.221, 22.062], [3.805, 5.964, 22.345], [7.608, 2.466, 23.874], [9.056, 5.97, 22.358], [1.217, 4.218, 23.452], [2.957, 4.881, 12.837], [5.22, 0.708, 21.867], [6.054, 7.838, 17.717], [5.17, 5.957, 23.824], [8.179, 2.539, 18.604], [5.637, 0.081, 15.616], [5.183, 7.576, 19.723], [0.11, 7.761, 19.79], [5.166, 2.465, 23.821], [3.554, 1.906, 16.339], [1.307, 6.112, 19.648], [1.223, 7.72, 23.462], [1.218, 0.719, 23.456], [4.106, 2.454, 20.205], [3.807, 9.465, 22.35], [7.613, 5.963, 23.883], [9.051, 2.47, 22.348], [9.346, 5.954, 20.227], [10.423, 9.478, 23.843], [3.801, 2.466, 22.344], [6.272, 4.823, 15.746], [1.431, 2.492, 19.976], [6.603, 6.101, 19.734], [0.376, 4.258, 19.762], [5.635, 2.626, 14.774], [6.463, 4.214, 23.45], [0.338, 0.797, 19.737], [9.06, 9.47, 22.362], [2.692, 7.718, 22.067], [8.158, 5.777, 18.425], [9.404, 2.429, 20.246], [1.997, 0.588, 18.401], [3.668, 9.568, 16.93], [8.466, 6.336, 16.46], [9.275, 9.634, 20.062], [6.976, 4.146, 18.271], [0.766, 9.551, 14.35], [1.829, 4.136, 18.122], [4.601, 7.779, 16.674], [2.451, 8.944, 14.58], [7.297, 3.443, 14.955], [9.77, 7.508, 16.444], [8.199, 9.295, 12.393], [8.102, 2.435, 16.431], [1.322, 9.448, 20.167], [0.263, 0.427, 15.46], [2.578, 9.346, 18.723], [7.986, 9.381, 18.702], [3.557, 7.608, 18.407], [1.177, 8.2, 18.026], [4.035, 9.491, 20.107], [6.938, 9.854, 13.963], [4.751, 0.964, 18.156], [8.149, 0.681, 14.493], [9.172, 0.651, 16.235], [9.687, 4.227, 11.986]]}, "structure_after_r2SCAN": {"cell_angstrom": [10.5, 10.5, 29.0], "elements": "O Si O O O O O O Si Si O O O Si O O O Si O O Si O O O Si Si O Si Si Si Si O O O O O O Si Si O Si O Si O O O O O Si Si O O O Si O O O Si O O Si O Si O O Si Si O O O O O Hf O O O Hf O O O O O O O O O Hf O Hf O O O O O O O Hf O O O O O Hf O Hf O O O Hf O Hf Hf Hf O O O Hf O Hf Hf O O O Hf Hf O Hf O Hf O O Hf O O O Hf O Hf Hf Hf O Hf O O O O O O Ti O Ti O Te Ti O O O O Ti Ti O O O Te O O Ti O", "tags": "110000110001111101010001101100011000100010010101110001001001010101101000212111222211222212122122111221111212222212121111211221222122111112122111111111111111111111111111", "positions_angstrom": [[9.237, 7.241, 18.298], [0.671, 1.289, 9.149], [7.84, 9.416, 5.583], [8.157, 5.403, 7.372], [1.144, 0.239, 5.83], [3.814, 4.537, 5.57], [7.188, 8.654, 10.028], [6.92, 0.845, 9.547], [5.002, 1.686, 6.105], [2.759, 5.348, 6.533], [5.724, 2.92, 5.36], [1.737, 4.258, 11.44], [4.896, 9.914, 10.236], [4.562, 10.065, 11.823], [2.83, 6.558, 13.241], [5.901, 0.08, 12.643], [7.448, 3.324, 8.881], [8.681, 5.148, 11.205], [1.737, 1.59, 7.952], [4.231, 8.593, 12.412], [8.158, 5.497, 5.745], [0.932, 2.723, 5.632], [3.029, 6.828, 5.951], [9.217, 5.094, 9.682], [1.683, 0.582, 11.826], [9.995, 9.21, 8.635], [9.767, 8.611, 10.121], [0.486, 3.257, 11.411], [6.322, 9.556, 6.149], [4.019, 7.942, 6.567], [8.679, 4.283, 8.423], [5.31, 5.59, 9.908], [8.555, 6.731, 11.54], [1.177, 5.092, 6.432], [6.14, 9.698, 7.767], [0.122, 8.522, 5.587], [4.837, 7.533, 14.744], [4.744, 5.787, 8.429], [5.435, 4.437, 5.814], [9.903, 0.354, 8.685], [3.617, 7.867, 13.724], [5.652, 0.36, 5.489], [0.051, 3.935, 6.21], [0.773, 5.868, 16.404], [9.838, 3.474, 7.604], [5.35, 2.936, 10.14], [8.956, 8.503, 7.623], [1.525, 0.442, 10.231], [4.538, 0.064, 16.493], [6.271, 2.224, 8.997], [4.578, 7.365, 8.004], [5.369, 8.294, 5.735], [9.338, 4.465, 5.256], [8.445, 8.297, 11.034], [8.583, 6.984, 5.345], [2.973, 9.179, 6.476], [0.148, 2.616, 9.949], [1.333, 9.26, 6.434], [5.412, 1.902, 7.651], [4.787, 4.431, 12.215], [9.041, 8.372, 6.001], [3.091, 3.742, 14.556], [1.845, 1.586, 6.332], [0.965, 1.973, 12.326], [5.596, 4.886, 7.376], [5.685, 4.34, 10.901], [6.294, 9.846, 9.381], [3.397, 1.702, 5.922], [0.913, 9.854, 12.531], [3.217, 5.222, 8.116], [0.969, 8.95, 7.99], [6.674, 5.241, 5.115], [6.652, 7.229, 23.353], [6.818, 1.98, 19.958], [10.609, 5.491, 23.726], [4.328, 5.369, 20.135], [4.532, 3.43, 15.835], [8.786, 9.023, 16.665], [2.551, 8.987, 23.773], [5.356, 8.978, 23.722], [2.869, 3.731, 21.949], [10.65, 3.742, 21.763], [7.503, 0.119, 18.386], [3.296, 0.548, 12.11], [2.551, 5.481, 23.767], [8.125, 0.232, 21.962], [6.651, 0.23, 23.349], [7.797, 8.983, 23.779], [5.64, 3.759, 19.612], [10.656, 0.234, 21.766], [9.662, 3.734, 18.225], [10.601, 1.994, 23.717], [2.875, 0.232, 21.958], [6.77, 8.731, 19.809], [5.406, 7.224, 21.764], [8.128, 7.236, 21.968], [3.115, 1.966, 18.423], [3.965, 5.573, 16.424], [4.576, 3.362, 17.907], [5.398, 3.728, 21.756], [2.545, 1.986, 23.768], [7.218, 4.488, 11.402], [5.866, 0.195, 19.731], [9.942, 0.716, 17.899], [2.289, 5.672, 17.622], [10.658, 7.248, 21.773], [10.24, 7.826, 14.636], [8.122, 3.738, 21.956], [3.989, 5.481, 22.24], [7.792, 1.983, 23.768], [9.24, 5.486, 22.252], [1.401, 3.735, 23.346], [2.999, 4.676, 12.879], [5.404, 0.225, 21.761], [6.21, 7.411, 17.61], [5.354, 5.474, 23.718], [8.332, 2.066, 18.523], [5.73, -0.339, 15.526], [5.362, 7.101, 19.617], [0.271, 7.295, 19.68], [5.35, 1.982, 23.715], [3.653, 1.452, 16.25], [1.472, 5.648, 19.551], [1.407, 7.236, 23.356], [1.402, 0.235, 23.351], [4.274, 1.978, 20.102], [3.991, 8.982, 22.245], [7.797, 5.48, 23.777], [9.235, 1.987, 22.243], [9.516, 5.484, 20.112], [10.607, 8.994, 23.737], [3.986, 1.982, 22.238], [6.419, 4.352, 15.678], [1.591, 2.024, 19.878], [6.776, 5.645, 19.606], [0.543, 3.788, 19.653], [5.77, 2.172, 14.692], [6.647, 3.731, 23.344], [0.499, 0.323, 19.637], [9.244, 8.987, 22.257], [2.876, 7.234, 21.961], [8.332, 5.296, 18.311], [9.574, 1.95, 20.147], [2.14, 0.121, 18.316], [3.802, 9.108, 16.867], [8.604, 5.849, 16.33], [9.442, 9.146, 19.951], [7.143, 3.677, 18.196], [0.813, 9.212, 14.217], [1.989, 3.682, 18.029], [4.742, 7.335, 16.578], [2.552, 8.815, 14.502], [7.43, 2.986, 14.864], [9.886, 7.045, 16.29], [8.28, 9.203, 12.353], [8.232, 2.01, 16.363], [1.494, 8.97, 20.093], [0.321, 0.058, 15.343], [2.742, 8.877, 18.651], [8.139, 8.898, 18.585], [3.723, 7.14, 18.324], [1.362, 7.741, 17.955], [4.215, 9.027, 20.006], [6.965, 9.536, 13.867], [4.888, 0.515, 18.056], [8.171, 0.326, 14.466], [9.246, 0.211, 16.156], [9.708, 4.132, 11.993]]}, "run_times": ["melt and quench of 2 cells with the learned potential PET-MAD, 64 runs (168 atoms): 2,744 to 5,994 s each on 4 vCPUs (AMD EPYC, Intel Xeon).", "r²SCAN relaxation, 128 runs (168 atoms): 97 to 1,153 s each on 16 vCPUs (AMD EPYC, Intel Xeon).", "HSE06 single point, 4 runs (168 atoms): 422 to 689 s each on 16 vCPUs (AMD EPYC, Intel Xeon)."]}